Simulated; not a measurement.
{"material": "amorphous SiO₂/largely crystalline HfO₂ with an oxide layer of 75% Ge and 25% In", "family": "dipole layers between amorphous silica and largely crystalline hafnia", "design": {"dopant": "In", "codopant": "Ge", "share": 75}, "added_cations_1e14_per_cm2": {"Ge": 5.44, "In": 1.81}, "method": "Learned potentials made this structure. NEP89 quenched the two films, and PET-MAD relaxed them, and then, with every mass set to 25 u, melted the middle of the stack at 5000 K, held it at 3200 K for 4.5 ps, cooled it to 1400 K in 9 ps and then to 100 K, and relaxed it. r²SCAN at 500 eV (PAW, Γ point, dipole correction) then relaxed it for up to 12 steps, towards 0.12 eV/Å. Atoms tagged 0 stayed where the potentials put them, and those tagged 2 moved as one body. The undoped stacks' and crystalline oxides' values were calculated beforehand in the DFT code, with the same PAW files. A threshold shift is the vacuum step of a blank, which is the same stack with a layer of HfO₂, less this stack's.", "check_against_measurements": "This method missed its check: for six elements, differences between mean shifts were 0.32 V off, where 0.25 was allowed and predicting no change gives 0.44. That supports a large change's direction, and not its size. The other quantities are unchecked. No measured shift was compared for Ge. No measured shift was compared for In.", "limits": "There is no silicon channel, gate metal or fixed charge, and the layer was put at the interface by hand. The potentials have no explicit long-range electrostatics. PET-MAD's energies favour large dipoles more than r²SCAN's do, so it probably exaggerates differences between layers. The slab's free faces can set its gap. The melt's height is fixed by an assumed volume for each oxide, which the added thickness mostly repeats.", "note": "This is one small glass. Its step scatters from glass to glass by 0.6 to 1.2 V, depending on the layer, so only the mean of many is a prediction. A state's shares are as the DFT code divides it among the atoms, and another division would give other shares.", "zero_of_the_shifts": "The blank only adds HfO₂ to HfO₂, which should shift nothing, yet its vacuum step lies 0.26 ± 0.05 V from that of the stack with no layer, for an unknown cause. So the zero of these shifts is unsure by about that much, and those from the blank were mostly more negative than the measured ones. This layer's mean shift is negative from the blank and positive from the stack with no layer, so the calculation doesn't show which way it moves a threshold.", "threshold_shift_of_all_cells_V": {"mean": -0.107, "standard_error": 0.071, "cells": 124, "mean_from_the_stack_with_no_layer": 0.168}, "r2SCAN": {"vacuum_step_hafnia_less_silica_eV": -2.001, "slab_gap_eV": 3.626, "highest_filled_state_shares": {"O": 0.96, "Si": 0.03, "Hf": 0.0, "Ge": 0.0, "In": 0.01}, "lowest_empty_state_shares": {"O": 0.55, "Si": 0.03, "Hf": 0.09, "Ge": 0.05, "In": 0.28}, "threshold_shift_V": 1.003, "largest_force_left_eV_per_angstrom": 0.633, "dopants": {"Ge": {"effective_coordination_number": 4.05, "oxygen_bond_angstrom": 1.771, "share_of_its_oxygens_on_Si": 0.13, "share_of_its_oxygens_on_Hf": 0.78}, "In": {"effective_coordination_number": 4.35, "oxygen_bond_angstrom": 2.115, "share_of_its_oxygens_on_Si": 0.44, "share_of_its_oxygens_on_Hf": 0.67}}, "Si_O_Si_bridges": 43, "oxygens_on_one_Si": 10, "O_O_bonds": 0}, "structure_from_the_learned_potentials": {"cell_angstrom": [10.5, 10.5, 29.0], "elements": "O O Si Si Si Si O Si O O O Si O O O O O O O O Si Si Si Si O O O O O O O Si O O O O O O Si O Si O O O Si Si Si Si O O Si Si Si O O O Si O O O O O O Si Si Si O O O O O O Hf O O O Hf O Hf O O Hf Hf O Hf O O O O Hf O Hf Hf O O O O O O O O O O O O O O O O Hf O O Hf Hf O Hf O O O O Hf Hf Hf O Hf Hf Hf Hf O O O O O O Hf O O O O Hf Hf O O Hf O Ge Ge O O O In O O In Ge O Ge O O Ge O O O Ge O O O", "tags": "01000011111001110101001001000010001001101101101111101111101100010011000011211122222122212221112211222121211111121222211212121221121122211211212111111111111111111111111", "positions_angstrom": [[1.488, 1.186, 6.892], [3.689, 1.656, 9.569], [5.208, 3.607, 6.237], [2.001, 6.512, 8.458], [0.108, 1.765, 7.587], [2.524, 10.424, 6.667], [10.055, 4.737, 11.998], [9.344, 3.36, 12.53], [4.041, 2.712, 11.964], [2.698, 3.911, 17.583], [7.717, 3.638, 12.441], [10.142, 4.735, 7.887], [2.964, 9.984, 8.185], [9.664, 9.463, 10.342], [4.769, 9.911, 10.335], [5.062, 9.804, 15.838], [0.076, 7.246, 5.093], [10.154, 9.081, 12.918], [6.92, 10.474, 6.105], [5.716, 0.484, 12.549], [5.449, 0.636, 6.439], [6.545, 5.991, 6.378], [4.545, 6.533, 12.717], [3.738, 6.014, 6.102], [5.057, 3.62, 7.853], [6.628, 4.185, 10.099], [7.717, 6.801, 5.622], [5.443, 2.107, 5.76], [2.614, 6.814, 5.269], [1.752, 9.341, 5.735], [2.43, 7.005, 9.872], [5.653, 4.68, 8.916], [9.348, 0.839, 7.078], [1.266, 7.563, 7.461], [7.101, 8.898, 10.978], [9.539, 5.99, 7.066], [3.376, 6.123, 7.686], [4.364, 7.728, 11.572], [9.432, 5.615, 10.78], [9.103, 8.836, 6.208], [6.148, 10.254, 11.157], [1.855, 3.224, 10.554], [10.342, 3.314, 7.107], [0.265, 1.645, 9.163], [6.918, 4.779, 11.589], [9.23, 7.217, 6.022], [3.48, 3.034, 10.428], [0.976, 6.382, 16.564], [4.194, 4.431, 9.894], [9.341, 4.79, 9.351], [0.762, 1.996, 10.673], [4.172, 0.146, 9.064], [2.781, 7.356, 11.368], [7.931, 6.002, 11.26], [10.246, 7.02, 10.817], [1.658, 8.53, 11.635], [10.44, 8.508, 11.428], [7.96, 9.428, 8.302], [1.502, 0.803, 11.43], [7.298, 0.621, 10.304], [6.523, 4.466, 5.811], [3.907, 4.44, 5.674], [3.986, 0.092, 5.919], [8.107, 9.716, 9.914], [1.427, 7.761, 5.845], [8.323, 10.082, 6.876], [4.586, 4.956, 15.557], [3.204, 0.222, 13.787], [5.176, 6.732, 5.911], [1.083, 5.178, 8.498], [6.45, 5.825, 8.029], [5.37, 0.556, 8.058], [10.327, 2.194, 15.766], [1.459, 5.252, 15.505], [7.531, 4.238, 22.085], [4.934, 3.137, 19.51], [5.952, 9.551, 17.649], [9.294, 8.202, 20.183], [7.532, 8.019, 23.464], [0.536, 6.773, 21.882], [4.032, 4.244, 22.094], [5.782, 5.355, 22.368], [4.03, 8.022, 23.469], [5.065, 0.967, 17.687], [5.782, 0.111, 22.376], [0.532, 4.243, 22.094], [9.281, 1.474, 23.856], [5.895, 0.558, 20.234], [2.28, 1.478, 23.864], [4.031, 2.774, 23.488], [5.782, 1.476, 23.854], [0.429, 7.095, 19.772], [7.747, 7.118, 19.886], [2.177, 0.175, 20.183], [2.282, 9.171, 23.9], [2.281, 3.923, 23.907], [2.664, 0.936, 17.922], [2.222, 7.378, 16.856], [9.278, 3.919, 23.906], [0.534, 9.497, 22.084], [4.024, 1.525, 21.901], [7.612, 0.227, 18.295], [2.28, 6.728, 23.847], [2.406, 9.708, 16.087], [7.53, 1.521, 21.899], [9.246, 0.641, 20.273], [9.382, 3.61, 16.755], [6.16, 8.247, 19.434], [0.018, 1.148, 17.894], [2.904, 3.94, 15.662], [5.412, 7.398, 16.878], [4.02, 6.773, 21.883], [9.344, 10.087, 17.421], [0.533, 8.021, 23.469], [5.784, 9.166, 23.896], [2.282, 0.116, 22.382], [7.532, 9.493, 22.078], [4.089, 9.104, 18.507], [9.265, 5.558, 20.229], [4.03, 9.498, 22.084], [3.673, 0.8, 16.089], [0.531, 2.774, 23.488], [4.007, 1.412, 19.485], [9.283, 6.724, 23.836], [2.116, 9.448, 18.132], [9.282, 5.354, 22.368], [2.281, 5.361, 22.373], [4.221, 7.455, 19.786], [4.801, 7.186, 14.141], [5.785, 3.92, 23.906], [4.039, 5.87, 18.672], [0.57, 5.782, 18.065], [5.78, 6.726, 23.834], [0.533, 1.526, 21.901], [7.531, 2.772, 23.484], [1.936, 5.48, 20.247], [1.843, 2.189, 15.539], [9.28, 9.164, 23.894], [0.157, 3.468, 19.219], [8.907, 4.273, 18.508], [9.283, 0.11, 22.377], [10.127, 7.098, 15.937], [7.53, 6.767, 21.88], [0.653, 1.522, 19.772], [6.027, 5.675, 20.246], [7.558, 1.228, 19.875], [5.302, 4.683, 18.956], [8.354, 6.324, 18.039], [2.368, 2.728, 19.936], [7.884, 8.683, 16.805], [1.346, 10.226, 13.118], [9.858, 2.284, 11.439], [5.621, 5.377, 12.36], [3.796, 8.093, 15.625], [5.89, 5.834, 16.249], [2.236, 8.008, 19.744], [1.803, 4.207, 19.069], [2.912, 6.132, 12.482], [6.398, 4.702, 17.584], [4.337, 1.453, 13.13], [7.424, 6.101, 15.402], [0.209, 8.778, 18.179], [9.598, 0.362, 15.644], [8.458, 7.064, 16.424], [9.813, 2.868, 13.984], [4.384, 2.273, 14.728], [7.813, 2.873, 19.338]]}, "structure_after_r2SCAN": {"cell_angstrom": [10.5, 10.5, 29.0], "elements": "O O Si Si Si Si O Si O O O Si O O O O O O O O Si Si Si Si O O O O O O O Si O O O O O O Si O Si O O O Si Si Si Si O O Si Si Si O O O Si O O O O O O Si Si Si O O O O O O Hf O O O Hf O Hf O O Hf Hf O Hf O O O O Hf O Hf Hf O O O O O O O O O O O O O O O O Hf O O Hf Hf O Hf O O O O Hf Hf Hf O Hf Hf Hf Hf O O O O O O Hf O O O O Hf Hf O O Hf O Ge Ge O O O In O O In Ge O Ge O O Ge O O O Ge O O O", "tags": "01000011111001110101001001000010001001101101101111101111101100010011000011211122222122212221112211222121211111121222211212121221121122211211212111111111111111111111111", "positions_angstrom": [[1.488, 1.186, 6.892], [3.658, 1.66, 9.544], [5.208, 3.607, 6.237], [2.001, 6.512, 8.458], [0.108, 1.765, 7.587], [2.524, 10.424, 6.667], [10.076, 4.861, 11.956], [9.367, 3.471, 12.422], [4.034, 2.772, 11.905], [3.014, 3.842, 17.239], [7.748, 3.734, 12.423], [10.142, 4.735, 7.887], [2.964, 9.984, 8.185], [9.742, 9.568, 10.308], [4.81, 9.996, 10.362], [5.248, 9.8, 15.561], [0.076, 7.246, 5.093], [10.225, 8.976, 12.87], [6.92, 10.474, 6.105], [5.831, 0.588, 12.488], [5.449, 0.636, 6.439], [6.545, 5.991, 6.378], [4.696, 6.661, 12.543], [3.738, 6.014, 6.102], [5.057, 3.62, 7.853], [6.658, 4.164, 10.06], [7.717, 6.801, 5.622], [5.443, 2.107, 5.76], [2.614, 6.814, 5.269], [1.752, 9.341, 5.735], [2.398, 6.904, 9.905], [5.653, 4.68, 8.916], [9.348, 0.839, 7.078], [1.266, 7.563, 7.461], [7.176, 8.979, 10.973], [9.539, 5.99, 7.066], [3.376, 6.123, 7.686], [4.462, 7.716, 11.296], [9.453, 5.715, 10.716], [9.103, 8.836, 6.208], [6.231, 10.336, 11.103], [1.845, 3.241, 10.516], [10.342, 3.314, 7.107], [0.273, 1.636, 9.159], [6.959, 4.829, 11.513], [9.23, 7.217, 6.022], [3.464, 3.06, 10.367], [1.185, 6.298, 16.214], [4.2, 4.454, 9.868], [9.333, 4.823, 9.334], [0.731, 2.03, 10.665], [4.172, 0.146, 9.064], [2.845, 7.47, 11.306], [7.937, 6.076, 11.178], [10.274, 7.108, 10.689], [1.751, 8.667, 11.498], [10.55, 8.571, 11.343], [7.96, 9.428, 8.302], [1.391, 0.885, 11.541], [7.368, 0.686, 10.23], [6.523, 4.466, 5.811], [3.907, 4.44, 5.674], [3.986, 0.092, 5.919], [8.18, 9.77, 9.89], [1.427, 7.761, 5.845], [8.323, 10.082, 6.876], [4.696, 5.142, 15.147], [3.252, 0.272, 13.643], [5.176, 6.732, 5.911], [1.083, 5.178, 8.498], [6.45, 5.825, 8.029], [5.37, 0.556, 8.058], [10.582, 2.224, 15.511], [1.606, 5.121, 15.188], [7.827, 4.134, 21.717], [5.206, 3.075, 19.183], [6.196, 9.514, 17.32], [9.569, 8.11, 19.82], [7.828, 7.914, 23.096], [0.832, 6.668, 21.514], [4.327, 4.139, 21.726], [6.078, 5.25, 22.0], [4.325, 7.917, 23.101], [5.267, 0.926, 17.407], [6.078, 0.006, 22.008], [0.827, 4.138, 21.726], [9.577, 1.368, 23.488], [6.212, 0.457, 19.852], [2.576, 1.373, 23.496], [4.327, 2.669, 23.12], [6.077, 1.37, 23.486], [0.69, 6.99, 19.433], [8.001, 7.053, 19.525], [2.441, 0.07, 19.855], [2.577, 9.066, 23.532], [2.577, 3.818, 23.539], [2.799, 0.899, 17.664], [2.44, 7.283, 16.494], [9.574, 3.814, 23.538], [0.83, 9.392, 21.716], [4.32, 1.42, 21.533], [7.932, 0.148, 17.86], [2.576, 6.623, 23.479], [2.596, 9.662, 15.825], [7.826, 1.416, 21.531], [9.542, 0.553, 19.912], [9.607, 3.658, 16.43], [6.422, 8.194, 19.127], [0.082, 1.154, 17.505], [3.155, 3.929, 15.299], [5.65, 7.385, 16.601], [4.315, 6.668, 21.515], [9.662, 9.972, 16.89], [0.829, 7.916, 23.1], [6.079, 9.062, 23.528], [2.577, 0.012, 22.013], [7.827, 9.388, 21.709], [4.345, 9.058, 18.197], [9.564, 5.489, 19.876], [4.325, 9.393, 21.716], [3.846, 0.786, 15.841], [0.827, 2.669, 23.12], [4.285, 1.356, 19.189], [9.578, 6.618, 23.468], [2.376, 9.363, 17.865], [9.577, 5.249, 22.0], [2.577, 5.256, 22.004], [4.493, 7.396, 19.443], [5.168, 7.415, 13.85], [6.08, 3.815, 23.538], [4.288, 5.803, 18.374], [0.782, 5.72, 17.721], [6.075, 6.621, 23.466], [0.829, 1.42, 21.533], [7.827, 2.667, 23.116], [2.211, 5.384, 19.894], [2.036, 2.187, 15.258], [9.576, 9.059, 23.526], [0.467, 3.376, 18.845], [9.192, 4.219, 18.198], [9.579, 0.006, 22.009], [10.348, 7.052, 15.608], [7.825, 6.662, 21.512], [0.928, 1.418, 19.361], [6.36, 5.554, 19.857], [7.87, 1.124, 19.454], [5.559, 4.61, 18.574], [8.54, 6.241, 17.679], [2.642, 2.644, 19.637], [8.137, 8.62, 16.396], [1.187, 10.378, 13.298], [9.818, 2.42, 11.314], [5.631, 5.392, 12.236], [3.999, 8.075, 15.315], [6.082, 5.845, 15.878], [2.498, 7.91, 19.409], [2.12, 4.103, 18.731], [3.024, 6.388, 12.56], [6.537, 4.61, 17.128], [4.382, 1.464, 12.979], [7.618, 6.054, 15.023], [0.451, 8.774, 17.829], [10.235, 0.233, 15.114], [8.672, 6.974, 16.053], [9.92, 2.888, 13.806], [4.542, 2.316, 14.568], [8.09, 2.788, 18.966]]}, "run_times": ["melt and quench of 2 cells with the learned potential PET-MAD, 64 runs (167 atoms): 2,345 to 8,513 s each on 4 vCPUs (AMD EPYC, Intel Xeon).", "r²SCAN relaxation, 126 runs (167 atoms): 116 to 744 s each on 16 vCPUs (AMD EPYC, Intel Xeon).", "HSE06 single point, 4 runs (167 atoms): 436 to 985 s each on 16 vCPUs (AMD EPYC, Intel Xeon).", "r²SCAN relaxation (167 atoms): 988 s on 16 vCPUs (Intel Xeon)."]}